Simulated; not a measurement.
{"formula": "AgMnPdO4", "space_group": "Imma", "property": "band gap", "method": {"name": "HSE06, without phonons or spin–orbit coupling", "program": "dft", "known_error": "In our tests on 44 magnetic insulators of 3d metals, HSE06 missed the measured gap, mostly an edge of absorption, by 0.7 eV on average, and was usually too wide."}, "notes": ["HSE06's band edges were sought on its k-mesh, at points where the ground state's bands lie at or near their edges, and where its own levels pointed to a narrower gap. So a place that symmetry doesn't fix is usually taken from those bands, and is only rough.", "HSE06 can hold up moments and open a false gap in a compound that is really a metal, as many with one d electron or a mixed valence are.", "Coordinates of k are in the reciprocal axes of the conventional cell.", "The remaining notes are on the crystal's structure and ground state.", "r²SCAN+U can choose the wrong magnetic order, or give one to a crystal that really has none."], "values": {"band_gap_eV": 1.41, "gap_type": "indirect", "valence_top_at": "near k = (0.22, 0, 0.16)", "conduction_bottom_at": "zone-boundary point k = (0, 0, 1)", "least_direct_gap_eV": 1.9, "least_direct_gap_at": "near k = (0.44, 0.33, 0.11)", "sizes_of_the_largest_moments_within_atomic_spheres_μB": {"Mn": 3.41}}, "structure": {"cell": {"a": 5.892, "b": 6.247, "c": 9.224}, "sites": [["Ag", "4e", 0, 0.25, 0.6482], ["Mn", "4c", 0.25, 0.25, 0.25], ["Pd", "4a", 0, 0, 0], ["O", "8h", 0, 0.0461, 0.219], ["O", "8i", 0.2189, 0.25, 0.0096]], "relaxed_in": "r²SCAN+U (U = 1.7 eV on Mn)", "starting_structure": "a calculated one from the Alexandria database"}, "ground_state": {"method": "r²SCAN+U", "program": "dft", "energy_above_hull_meV_per_atom": 63, "band_gap_eV": 0.41, "magnetic_order": "antiferromagnetic"}, "run_times": {"this_property": ["HSE06 single point with band energies (14 atoms, 48 k-points, bands at 6 k-points, spin-polarised): 44 s on 16 vCPUs (AMD EPYC)."]}}